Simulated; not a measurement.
{"formula": "CoV3S8", "space_group": "P6_3mc", "property": "relaxed structure and formation energy", "method": {"name": "r²SCAN", "program": "dft", "known_error": "On magnetic metals in our tests, it missed measured formation enthalpies by 0.08 eV per atom and volumes by 2% on average. Its competing phases and elements may have used any of our builds. Put on one zero, their energies agreed within 0.13 meV per atom in nine of ten, but about one magnetic run in fifty ended in another state."}, "notes": ["A learned potential took the relaxation's first steps, and DFT finished it. No distortion of lower symmetry was looked for, except any that an order of spins or orbitals brings, so the crystal may be unstable against one.", "The hull is built from a list of measured and predicted phases of these elements, in the same method. Most of those were relaxed by a learned potential and then loosely by DFT, which in a few left the potential's cell as it was.", "In our tests the cohesive energies of 22 transition metals missed by 0.4 eV per atom on average, and a compound carries its elements' errors in proportion.", "The states at the Fermi level are averaged over about 0.1 eV.", "A label such as S1 counts that element's sites, in the structure's order.", "Our list of phases has no other structure of this formula, so none was compared.", "Without a U, r²SCAN can turn an insulating sulfide or selenide with moments into a metal, as r²SCAN did GaV₄S₈ in our tests, though most such metals had no gap in HSE06 either.", "r²SCAN can give a metal moments that are too large, or that the real one lacks, and can choose the wrong order."], "caution": "Some of these results are doubtful; see the notes after them.", "structure": {"cell": {"a": 6.613, "c": 10.984}, "sites": [["Co", "2b", "1/3", "2/3", 0], ["V", "6c", 0.1595, 0.8405, 0.2702], ["S", "2a", 0, 0, 0.1373], ["S", "2b", "1/3", "2/3", 0.3912], ["S", "6c", 0.1731, 0.8269, 0.8824], ["S", "6c", 0.4823, 0.5177, 0.1315]], "relaxed_in": "r²SCAN", "before_relaxation": {"source": "a calculated one from the Alexandria database", "space_group": "P6_3mc", "cell": {"a": 6.492, "c": 11.226}, "sites": [["Co", "2b", "1/3", "2/3", 0], ["V", "6c", 0.1643, 0.8357, 0.2702], ["S", "2a", 0, 0, 0.1413], ["S", "2b", "1/3", "2/3", 0.3963], ["S", "6c", 0.1736, 0.8264, 0.8819], ["S", "6c", 0.4855, 0.5145, 0.1311]]}}, "values": {"formation_energy_eV_per_atom": -0.809, "energy_above_hull_meV_per_atom": 93, "cohesive_energy_eV_per_atom": 4.34, "band_gap_eV": 0.0, "states_at_fermi_level_per_eV_per_atom": 0.42, "unenhanced_sommerfeld_coefficient_mJ_per_K2_per_mol_of_atoms": 0.98, "density_g_per_cm3": 3.74, "volume_Å3_per_atom": 17.33, "magnetic_order": "ferromagnetic", "kind_of_order_is_decided_in_this_method": false, "net_moment_μB_per_formula_unit": 2.01, "dimensions_of_bonding": 3, "is_polar": true, "nearest_neighbours_Å": {"Co–S": 2.24, "V–S": 2.27}, "neighbours": {"Co": "6 S at 2.24 Å [CoS₆ octahedron, angles 83 to 93°]", "V": "6 S at 2.27 to 2.41 Å [VS₆ octahedron, angles 76 to 98°]", "S1": "3 V at 2.34 Å", "S2": "3 V at 2.39 Å", "S3": "1 Co at 2.24 Å and 2 V at 2.27 Å", "S4": "1 Co at 2.24 Å and 2 V at 2.41 Å"}, "shortest_distances_of_other_pairs_Å": {"V–V": 3.16, "Co–V": 3.57}, "lowest_mixture_of_other_formulas": [{"formula": "V5S8", "space_group": "C2/m", "share_of_atoms": 0.542, "formation_energy_eV_per_atom": -1.2, "structure_is_from": "the Materials Project"}, {"formula": "CoS2", "space_group": "Pa-3", "share_of_atoms": 0.25, "formation_energy_eV_per_atom": -0.46, "structure_is_from": "the Materials Project"}, {"formula": "VS4", "space_group": "C2/c", "share_of_atoms": 0.208, "formation_energy_eV_per_atom": -0.657, "structure_is_from": "the Materials Project"}], "energy_above_that_mixture_meV_per_atom": 93}, "notes_on_the_results": {"notes": ["Through its 6 S, Co shares edges with 3 V, and corners with 6 V. Through its 6 S, V shares edges with 1 Co and 4 V, and corners with 2 Co.", "The formation energy is relative to ferromagnetic fcc Co (lower in r²SCAN than its usual form), bcc V and orthorhombic S₈.", "The magnetic order is undecided, since the lowest states are too close to rank with confidence."]}, "run_times": {"relaxation_and_ground_state": ["The learned potential PET-OMat, first guess at the structure, which DFT may not use (24 atoms): 11 s on 4 vCPUs (AMD EPYC).", "r²SCAN single point, 2 runs (24 atoms): 33 s (32 k-points, spin-polarised) and 35 s (108 k-points, light settings) on 4 vCPUs (Intel Xeon).", "r²SCAN single point, 20 runs (spin-polarised): from 7 s (24 atoms, 75 k-points, light settings) to 2.2 min (48 atoms, 160 k-points) on 16 vCPUs, summing to 12 min.", "r²SCAN relaxation, 4 runs (spin-polarised): from 59 s (24 atoms, 144 k-points, 7 steps) to 4.6 min (48 atoms, 54 k-points, 8 steps) on 16 vCPUs (Intel Xeon), summing to 8.1 min.", "r²SCAN single point with band energies, 2 runs (24 atoms, 320 k-points, spin-polarised): 43 s (bands at 64 k-points) and 48 s (bands at 28 k-points) on 16 vCPUs.", "Together these used 5.7 vCPU-hours."]}}